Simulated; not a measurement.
{"formula": "AgCdInSe3", "space_group": "Cm", "property": "point defect", "of": {"defect": "In vacancy"}, "method": {"name": "r²SCAN+rVV10 supercell at one k-point, searched from several starting structures in PBEsol, corrected for its size, and set against HSE06's band edges", "program": "VASP 6.6.1, with our DFT code for the band edges and the permittivity, and pydefect 0.10.1 for the correction", "known_error": "This sort of defect wasn't checked systematically, but donors' levels deeper than 0.1 eV were 0.4 eV from measured ones on average, and anion vacancies' 0.6 eV, and localised holes were up to 0.8 eV too deep; formation energies were 0.5 eV off for Schottky and Frenkel pairs, nearly all in halides, and a like calculation of neutral oxygen vacancies was 0.8 eV off."}, "notes": ["At a charge of −1 or above, the vacancy's holes can bond the anions around it in many ways. So further starting structures brought those anions together, or moved one towards the empty site. The most promising new structures, if any, were also relaxed in r²SCAN+rVV10, and count where it finds them clearly lower. A still lower one isn't ruled out.", "The remaining notes are on the crystal's structure and ground state.", "r²SCAN+rVV10 puts Cu's and Ag's filled d levels too high, so such a compound's gap is typically 0.6 to 1.1 eV too narrow, and can close."], "caution": "Some of these results are doubtful; see the notes after them.", "structure": {"cell": {"a": 14.222, "b": 4.262, "c": 6.125, "beta": 115.62}, "sites": [["Ag", "2a", 0, 0, 0], ["Cd", "2a", 0.3344, 0, 0.3319], ["In", "2a", 0.6626, 0, 0.6458], ["Se", "2a", 0.1652, 0, 0.9042], ["Se", "2a", 0.4988, 0, 0.2459], ["Se", "2a", 0.831, 0, 0.5826]], "relaxed_in": "r²SCAN+rVV10", "starting_structure": "a calculated one, made by putting other elements into a structure from the Materials Project or the Crystallography Open Database and relaxing it with the learned potential PET-OMat"}, "values": {"host_band_gap_eV": 0.74, "stable_charges": [1, -1, -2], "further_charges_may_be_stable": true, "transition_levels": [{"charges": "+1/-1", "above_valence_band_eV": 0.16, "below_conduction_band_eV": 0.58}, {"charges": "-1/-2", "above_valence_band_eV": null, "below_conduction_band_eV": null}], "formation_energy_with_fermi_level_at_valence_band_top_eV": {"+3": 3.06, "+2": 2.51, "+1": 2.22, "-1": 2.53, "-2": 2.99, "-3": 4.02}, "formation_energy_with_fermi_level_in_mid_gap_eV": 2.16, "growth_for_these_energies": {"favours_the_defect": "most", "chemical_potentials_from_elements_at_0_K_eV": {"In": -1.73}, "in_equilibrium_with": ["the phases into which the crystal would decompose, in its place", "solid AgInSe₂ from the Materials Project", "solid AgSe₂ (structure by analogy)"]}, "opposite_growth": {"chemical_potentials_from_elements_at_0_K_eV": {"In": -1.1}, "in_equilibrium_with": ["the phases into which the crystal would decompose, in its place", "elemental Ag", "solid CdSe from the Materials Project", "solid AgInSe₂ from the Materials Project", "solid CdIn₂Se₄ from the Materials Project"], "adds_to_formation_energy_eV": 0.63}, "unpaired_electrons": {"+1": 0, "-1": 0, "-2": 1}}, "ground_state": {"method": "r²SCAN+rVV10", "program": "our DFT code", "energy_above_hull_meV_per_atom": 14, "magnetic_order": "none"}, "notes_on_the_results": {"notes": ["Charges from +3 to −3 were calculated, in a supercell of 48 atoms whose images lie 10.5 Å apart. There, at one mean-value k-point, away from Γ, VASP relaxed 42 defect structures with PBEsol, and then, with r²SCAN+rVV10, the best at each charge that the defect held. A relaxation stops, often at its first step in the second functional, once it is predicted to gain under 4 meV more in the first or 8 meV in the second, and that gain is counted. One that runs out of steps may have up to 50 meV left. The size correction (after Kumagai and Oba) uses a static permittivity of 10.0 to 11.1 by axis, from our DFT code's perturbation theory with r²SCAN. That functional gives this crystal a direct gap of only 0.22 eV, so the permittivity is a rough one, from a coarse k-mesh that avoids the points of high symmetry.", "Aligned by the mean electrostatic potential, HSE06's valence-band top lies 0.35 eV below r²SCAN+rVV10's, and its conduction-band bottom 0.23 eV above r²SCAN+rVV10's, whose gap is 0.16 eV with the supercell's settings. Unless it is said below, a deep level stays put while those edges move, so its depth changes by that edge's shift.", "The level (+1/−1) takes more than one electron at once (negative U), and there the charge 0 lies 0.12 eV higher by a hydrogen-like estimate. The level (−1/−2) isn't settled, since if the localised hole comes out too deep, it comes out too near the valence band. The crossing (−1/−3) doesn't depend on that, and lies 0.74 eV above the valence-band top.", "At a charge of −3, its 4 nearest Se (at first 2.55 to 2.65 Å away) move by 0.2 to 0.4 Å inwards. At a charge of −1, one Se atom nearby moves 1.3 Å towards the site, and then has 1 Se at 2.44 Å and 2 Cd at 2.70 Å. At a charge of +1, one Se atom nearby moves 3.2 Å, into the empty site, and then has 3 Se at 2.49 to 2.66 Å. At a charge of −2 the defect has the localised hole. 28% of its orbital is on one Se, with 32% in all on two Ag and 16% in all on two more Se nearby. The first Se's bond to Cd, of 2.52 Å, lengthens by 0.05 Å, and its 2 bonds to Ag, of 2.55 Å, hardly change.", "These energies put the crystal 14 meV per atom above its competing phases of other formulas, which is within the functional's error, so it is taken as level with them, which narrows the chemical potentials' range or fixes them.", "With the Fermi level at the conduction-band bottom, Cd on In's site and a distant vacancy of Cd together cost 0.9 eV less, so there this vacancy may turn into such a pair.", "These numbers aren't settled, and are only for information. Counted from the valence-band top, the runs put the level (−1/−2) at 0.46 eV.", "The size correction reaches 2.2 eV, so the energy at a charge of −3 is less sure. At a charge of +1 it has in effect become Se on In's site beside a vacancy of Se. No barrier to that change was calculated, so a plain vacancy may persist, with other levels. Only the nearest neighbours are listed, so longer bonds may be left out."]}, "run_times": {"this_property": ["Our DFT code, r²SCAN single point, 2 runs (6 atoms): 9 s (60 k-points) and 12 s (243 k-points) on 4 vCPUs.", "Our DFT code, r²SCAN single point with band energies, 4 runs (6 atoms, 135 k-points): from 10 s (bands at 5 k-points) to 32 s (bands at 205 k-points) on 4 vCPUs, summing to 80 s.", "Our DFT code, HSE06 single point with band energies, 2 runs (6 atoms, 135 k-points): 2.5 min (bands at 1 k-point) and 3.6 min (bands at 5 k-points) on 16 vCPUs (AMD EPYC).", "Our DFT code, HSE06 single point (6 atoms, 135 k-points): 2.6 min on 16 vCPUs (AMD EPYC).", "Our DFT code, r²SCAN DFPT permittivity and Born charges with their ground state (6 atoms, 48 k-points): 3.6 min on 4 vCPUs (AMD EPYC).", "Our DFT code, r²SCAN DFPT Γ-point phonons with their ground state (6 atoms, 48 k-points): 4.3 min on 16 vCPUs (AMD EPYC).", "pydefect, finite-size charge corrections, 58 runs: 2 to 4 s each on 4 vCPUs, summing to 2.2 min.", "Its runs, timed or not, include those on the perfect crystal, and any on an element, but not those behind its hull of competing phases."]}}